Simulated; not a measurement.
{"formula": "C14H8O3", "space_group": "C2/c", "property": "band gap", "method": {"name": "HSE06, without phonons or spin–orbit coupling, but for the values that name the coupling", "program": "dft", "known_error": ""}, "notes": ["Coordinates of k are in the reciprocal axes of the conventional cell."], "structure": {"cell": {"a": 14.308, "b": 9.513, "c": 7.502, "beta": 116.03}, "sites": [["C", "4e", 0, 0.0135, 0.25], ["C", "4e", 0, 0.8668, 0.25], ["C", "8f", 0.0531, 0.3669, 0.8445], ["C", "8f", 0.08, 0.2143, 0.8913], ["C", "8f", 0.085, 0.0819, 0.401], ["C", "8f", 0.0843, 0.2345, 0.4038], ["C", "8f", 0.1632, 0.1456, 0.0395], ["C", "8f", 0.1648, -0.0023, 0.0422], ["H", "8f", 0.0482, 0.4211, 0.9686], ["H", "8f", 0.1132, 0.422, 0.8192], ["H", "8f", 0.2295, 0.0567, 0.6583], ["H", "8f", 0.2265, 0.2021, 0.1555], ["O", "4e", 0, 0.3, 0.25], ["O", "8f", 0.1477, 0.3112, 0.5247]], "relaxed_in": "r²SCAN+rVV10", "starting_structure": "a measured one from the Crystallography Open Database"}, "values": {"band_gap_eV": 2.82, "gap_type": "indirect", "valence_top_at": "zone-boundary point k = (0.5, 0.5, −0.5)", "conduction_bottom_at": "Γ", "least_direct_gap_eV": 2.86, "least_direct_gap_at": "Γ", "band_gap_with_spin_orbit_eV": 2.82}, "ground_state": {"method": "r²SCAN+rVV10", "program": "dft", "energy_above_hull_meV_per_atom": 193, "band_gap_eV": 2.23, "magnetic_order": "none"}, "notes_on_the_results": {"notes": ["Spin–orbit coupling doesn't change the gap in r²SCAN on this structure, and so is taken not to change HSE06's.", "The remaining notes are on the crystal's structure and ground state.", "Its volume ends 7% smaller than in the measured structure from which it began. The calculation leaves out thermal and zero-point expansion."]}, "run_times": {"this_property": ["HSE06 single point with band energies (50 atoms, 3×3×3 k-mesh, bands at 5 k-points): 35 s on 16 vCPUs (AMD EPYC).", "r²SCAN single point, 2 runs (50 atoms): 7 s (24 k-points) and 11 s (80 k-points) on 16 vCPUs (AMD EPYC).", "r²SCAN single point with band energies, 2 runs (50 atoms, 24 k-points): 15 s (bands at 71 k-points) and 21 s (bands at 31 k-points) on 16 vCPUs (AMD EPYC).", "r²SCAN+SOC single point with band energies (50 atoms, 24 k-points, with a search for the band edges over many further k-points): 16 s on 16 vCPUs (AMD EPYC).", "Together these used 28 vCPU-minutes.", "Of these, the runs added for a study of the band edges with spin–orbit coupling (methods run: r²SCAN, r²SCAN+SOC) used 19 vCPU-minutes.", "A calculation may also rest on runs that weren't added for it."]}}